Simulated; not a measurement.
{"property": "how strain changes a hop's barrier", "host": "monoclinic HfO2", "formula": "HfO2", "defect": "an interstitial vanadium", "symbol": "V_i", "method": "Plane-wave PAW DFT, in a supercell of 144 sites with one k-point away from Γ, Gaussian smearing of 0.01 eV and no symmetry, at 0 K and without vibrations, dispersion or spin–orbit coupling. The starts are the lowest form and the highest saddle of the lowest path for long-range travel that a search with elastic bands had found in r²SCAN, without strain and with an older build. r²SCAN relaxed the atoms to 0.005 eV/Å without strain, and to 0.01 at each strain of the series. The saddle, to twice those forces, came from a minimum-mode search that tested its curvature and order once but not its ends, and was mostly followed by relaxations across that mode and our own Newton steps along it. HSE06 and PBEsol each moved the atoms again, without strain. Each method has its own lattice and elastic constants, and its cutoff's middle is 570 eV in r²SCAN, 510 eV in HSE06 and 510 eV in PBEsol. Each relaxed cell was searched for lower electronic states, with an open shell's net spin held. A strained one starts from the unstrained structure and magnetic order, so another form may come lower under strain. Dipoles come from the stress less the perfect supercell's, averaged over the defect's own symmetry. Charged formation energies have Kumagai and Oba's correction, with r²SCAN's static permittivity and its slope in the strain. Their dipoles take the band edge's own slope, in place of the program's estimated offset. A barrier is a plain difference of energies.", "known_error": "This kind missed its check against measurements. The main methods missed five measured migration volumes, all small, by 93% of their mean size on average. Only one was in a host with a gap, germanium, where r²SCAN has the right sign but over twice the size. No saddle's anisotropy was checked. A migration volume can depend on the supercell's size, mostly in oxides and Ge. In r²SCAN a larger supercell changed 13 of 77 migration volumes by over 10% and 0.5 Å³, with a median of 19% among those. Ten of them were among the 32 in oxides, and two among the five in Ge.", "definitions": "Strain and stress are positive in tension. The conventional cell's a lies along x and its b in the plane of x and y, and tensors are listed as xx, yy, zz, yz, xz and xy. The elastic dipole is minus the formation energy's slope in the strain, with the atoms' chemical potentials fixed. The relaxation volume is that energy's slope in the pressure, where 1 Å³ is 6.24 meV/GPa. It's the crystal's change of volume at a fixed number of sites. An atom's listed neighbours are only its nearest, and may leave out bonds that are over about a tenth longer. A charged defect's values depend on where its electrons go, and have the Fermi level tied to the valence band's top unless they name the conduction band. Where a strain splits either edge, dipoles and slopes take its mean. The barrier is the saddle's energy over the lowest form's, which needn't lie beside it, and leaves out the defect's formation. The migration dipole is the saddle's less the mean over the lowest form's orientations, and a positive migration volume means that pressure raises the barrier. Under biaxial strain the crystal is a film on the named plane with a free face, and under uniaxial stress a bar along the named direction with free sides, both by linear elasticity.", "notes": ["Another form lay within 0.15 eV of the lowest, and could fall below it under strain.", "This charge needn't be the stable one at a given Fermi level.", "The series changes the barrier by more than the margin at which the search met another saddle on this path and another path's top. No such rival was strained, so at the larger strains this needn't be the barrier to travel.", "Without strain, one such path runs only along one line, or any equivalent one, and the search found none as low that spreads further.", "All the methods share a supercell and k-point that needn't have the host's symmetry. Where an unpaired electron has nearly equal orbitals to choose from, that can pick one or turn the dipole.", "At a biaxial strain of +2% in r²SCAN, the lowest form may have changed its form, as an atom moved 0.42 Å.", "At a biaxial strain of +2% in r²SCAN, the saddle may have changed its form, as an atom moved 0.60 Å and its energy is 64 meV lower than the stresses account for."], "host_crystal": {"space_group": "P2_1/c", "a_b_c_Å": {"r²SCAN": [5.113, 5.182, 5.295], "HSE06": [5.127, 5.174, 5.302], "PBEsol": [5.096, 5.177, 5.271]}, "β_in_r²SCAN_degrees": 99.5, "volume_per_atom_Å3": {"r²SCAN": 11.53, "HSE06": 11.56, "PBEsol": 11.43}, "bulk_modulus_GPa": {"r²SCAN": 195, "HSE06": 209, "PBEsol": 185}, "elastic_constants_in_r²SCAN_GPa": {"C11": 346, "C12": 180, "C13": 97, "C15": 48, "C22": 431, "C23": 173, "C25": -9, "C33": 280, "C35": 8, "C44": 96, "C46": -11, "C55": 100, "C66": 142}, "band_gap_eV": {"r²SCAN": 4.59, "HSE06": 5.72, "PBEsol": 3.97}, "gap_under_pressure_meV_per_GPa": {"r²SCAN": 5.4, "HSE06": 0.4, "PBEsol": 9.3}}, "lowest_form": {"charge": 2, "net_spin_μB": 3, "structure_in_r²SCAN": {"point_group_within_0.04_Å": "-1", "in_words": "One V lies between the sites, with 4 O at 2.00 Å and 2 Hf at 2.58 Å. The host's other largest moves are Hf by 0.31 Å and Hf by 0.31 Å. The largest moments, in μB, are 2.31 on V, 0.10 on Hf and 0.10 on Hf.", "nearest_atoms_Å": ["V 0.00 0.00 0.00", "O -0.55 -1.72 0.86", "O 0.54 1.72 -0.86", "O -0.02 -0.85 -1.80", "O 0.02 0.85 1.80", "Hf 1.90 0.26 -1.73", "Hf -1.90 -0.26 1.73"]}, "Bader_charges_and_volumes_in_r²SCAN": "V +1.47 e and 8.9 Å³; the perfect host's Hf +2.73 e and 9.8 Å³; the perfect host's O -1.36 e and 12.4 Å³", "elastic_dipole_eV": {"r²SCAN": [0.8, 13.7, 11.2, -0.7, -5.6, 8.1], "HSE06": [1.5, 14.0, 12.5, -0.9, -5.8, 8.0], "PBEsol": [-0.7, 12.2, 9.6, -0.9, -5.4, 7.8]}, "relaxation_volume_Å3": {"r²SCAN": 6.8, "HSE06": 7.1, "PBEsol": 5.9}, "relaxation_volume_with_the_Fermi_level_at_the_conduction_band_Å3": {"r²SCAN": 8.6, "HSE06": 7.2, "PBEsol": 8.9}}, "saddle": {"charge": 2, "net_spin_μB": 3, "structure_in_r²SCAN": {"point_group_within_0.04_Å": "1", "in_words": "One V lies between the sites, with 3 O at 1.84 to 2.02 Å and 2 O at 2.20 to 2.21 Å. One Hf lies between the sites, with 3 O at 1.95 to 2.01 Å and 2 O at 2.17 to 2.26 Å. A site of Hf, which in the perfect crystal has 7 neighbours at a mean 2.15 Å, is empty, with 7 O at 2.04 to 2.46 Å from its middle. The host's other largest moves are O by 0.62 Å and O by 0.42 Å. The largest moments, in μB, are 2.18 on V.", "nearest_atoms_Å": ["Hf -0.44 -0.02 1.24", "V 0.29 -0.23 -1.73", "O -0.92 1.14 -1.47", "O 1.35 -1.51 -0.74", "O -1.13 1.79 1.26", "O -1.57 -0.97 -0.04", "O 0.92 -1.31 1.97", "O -1.05 -1.56 -2.44", "O 1.55 1.22 -0.63", "O -1.70 -1.28 2.48", "O 1.58 -1.17 -3.24", "O 1.18 1.25 2.17"]}, "Bader_charges_and_volumes_in_r²SCAN": "V +1.43 e and 9.2 Å³; Hf +2.65 e and 10.7 Å³", "elastic_dipole_eV": {"r²SCAN": [20.8, 20.4, 22.2, -0.4, 3.8, -5.4], "HSE06": [20.9, 20.0, 23.4, -0.5, 3.2, -5.6], "PBEsol": [18.8, 19.6, 19.4, -0.4, 4.5, -4.7]}, "relaxation_volume_Å3": {"r²SCAN": 16.9, "HSE06": 16.5, "PBEsol": 15.5}, "relaxation_volume_with_the_Fermi_level_at_the_conduction_band_Å3": {"r²SCAN": 18.7, "HSE06": 16.6, "PBEsol": 18.5}}, "hop": {"largest_moves_between_its_ends": "V by (0.0, 0.3, 2.4) Å and Hf by (-0.9, -0.3, 1.5) Å", "barrier_eV": {"r²SCAN": 2.64, "HSE06": 2.59, "PBEsol": 2.37}, "migration_dipole_eV": {"r²SCAN": [20.0, 6.7, 11.0, -0.4, 9.4, -5.4], "HSE06": [19.4, 6.0, 11.0, -0.5, 9.0, -5.6], "PBEsol": [19.5, 7.5, 9.8, -0.4, 9.9, -4.7]}, "migration_volume_Å3": {"r²SCAN": 10.1, "HSE06": 9.3, "PBEsol": 9.6}, "slopes_of_the_barrier": {"meV_per_%_of_biaxial_strain": {"(0 0 1)": {"r²SCAN": -132, "HSE06": -123, "PBEsol": -150}}, "meV_per_%_of_strain_under_uniaxial_stress": {"[1 0 0]": {"r²SCAN": -116, "HSE06": -114, "PBEsol": -105}}}, "classical_rates_with_an_assumed_prefactor_of_1e13_per_s": {"at_400_°C": {"log10_of_hops_per_s": {"r²SCAN": -6.8, "HSE06": -6.4, "PBEsol": -4.7}, "factor_at_1_GPa_of_pressure": {"r²SCAN": 0.34, "HSE06": 0.37, "PBEsol": 0.36}, "range_of_the_methods_in_decades": 2.1}, "at_1000_°C": {"log10_of_hops_per_s": {"r²SCAN": 2.5, "HSE06": 2.7, "PBEsol": 3.6}, "factor_at_1_GPa_of_pressure": {"r²SCAN": 0.56, "HSE06": 0.59, "PBEsol": 0.58}, "range_of_the_methods_in_decades": 1.1}}}, "agreement_of_the_methods": "Each of the defect's volumes and slopes has 3 methods. Of the 7 that aren't close to zero, they agree on every sign, and their range is a median 11% of the largest size.", "series_in_r²SCAN": {"hydrostatic_pressure": {"volume_change_%": [-1.5, 0.0, 1.5], "pressure_GPa": [2.81, 0.0, -3.03], "lowest_form": {"mean_distance_from_V_to_its_4_nearest_O_Å": [1.992, 1.995, 1.999]}, "saddle": {"mean_distance_from_V_to_its_3_nearest_O_Å": [1.925, 1.931, 1.936]}, "barrier_eV": [2.831, 2.645, 2.465]}, "biaxial_strain_on_(0 0 1)": {"strain_%": [-2.0, -1.0, 0.0, 1.0, 2.0], "stress_GPa": [-8.93, -4.41, 0.0, 4.25, 8.31], "volume_change_per_unit_strain": 1.05, "lowest_form": {"mean_distance_from_V_to_its_4_nearest_O_Å": [1.998, 1.997, 1.995, 1.994, 1.995]}, "saddle": {"mean_distance_from_V_to_its_3_nearest_O_Å": [1.942, 1.928, 1.931, 1.935, 1.943]}, "barrier_eV": [2.877, 2.778, 2.645, 2.517, 2.248]}, "uniaxial_stress_along_[1 0 0]": {"strain_%": [-1.0, 0.0, 1.0], "stress_GPa": [-2.36, 0.0, 2.48], "volume_change_per_unit_strain": 0.52, "lowest_form": {"mean_distance_from_V_to_its_4_nearest_O_Å": [1.998, 1.995, 1.993]}, "saddle": {"mean_distance_from_V_to_its_3_nearest_O_Å": [1.93, 1.931, 1.932]}, "barrier_eV": [2.763, 2.645, 2.53]}}, "run_times": ["r²SCAN relaxation and search for lower states of the perfect supercell, in the DFT code (144 atoms): 178 s on 16 vCPUs (AMD EPYC).", "r²SCAN relaxation and search for lower states, in the DFT code (145 atoms): 228 s on 16 vCPUs (AMD EPYC).", "r²SCAN relaxations and searches for lower states under strain of the perfect supercell, in the DFT code, 3 runs (144 atoms): 237 to 475 s each on 16 vCPUs (AMD EPYC).", "r²SCAN relaxations and searches for lower states under strain, in the DFT code (145 atoms): 2,967 s on 16 vCPUs (AMD EPYC).", "r²SCAN saddle search and search for lower states, in the DFT code (145 atoms): 1,260 s on 16 vCPUs (AMD EPYC).", "r²SCAN saddle searches and searches for lower states under strain, in the DFT code (145 atoms): 6,035 s on 16 vCPUs (AMD EPYC).", "HSE06 relaxation and search for lower states of the perfect supercell, in the DFT code (144 atoms): 42 s on one H200.", "HSE06 relaxation and search for lower states, in the DFT code (145 atoms): 1,973 s on 16 vCPUs (AMD EPYC).", "HSE06 saddle search and search for lower states, in the DFT code (145 atoms): 1,689 s on 16 vCPUs (AMD EPYC).", "PBEsol relaxation and search for lower states of the perfect supercell, in the DFT code (144 atoms): 105 s on 8 vCPUs (AMD EPYC).", "PBEsol relaxation and search for lower states, in the DFT code (145 atoms): 340 s on 8 vCPUs (AMD EPYC).", "PBEsol saddle search and search for lower states, in the DFT code (145 atoms): 395 s on 8 vCPUs (AMD EPYC)."]}